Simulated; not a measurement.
{"subject": "Diffusion of one B adatom on Ti(0001)", "series": ["Adatoms on Ti(0001), in which the adatom changes", "B adatoms on metals' close-packed faces, in which the substrate's metal changes"], "substrate": "The cell has Ti₆₄ and one adatom, in 11.60 × 11.60 Å at 60°, and is 22.2 Å high. It was cut from the hcp crystal (a = 2.901 Å in PBEsol, and r²SCAN+rVV10's c/a of 1.580), with close-packed rows along x, and its lowest 32 atoms are held. In PBEsol the slab's moments of over 0.3 μB are all parallel. The clean slab was relaxed in each semilocal method, also from one random shake, which found nothing lower by over 0.02 eV. No other reconstruction was tried, whatever the real face does.", "method": {"PBEsol": "Plane-wave PAW in the DFT code, with a cutoff of 420 eV (the middle of a smooth one), 3 × 3 k-points centred on Γ, Gaussian smearing of 0.15 eV extrapolated to zero, and a dipole correction. Spin is collinear, with a free moment. Each site and saddle is converged to 0.03 eV/Å on DFT's own forces, and each saddle's DFT curvature along its path is negative or nearly zero, unless a doubt says otherwise. Forces had an SCF tolerance of 1e-6 eV an atom, which is looser than the default. Each energy had the default, and the program's search for lower electronic states. In a magnetic slab that search keeps the order of the slab's moments.", "r²SCAN+rVV10": "Converged in the same way at its own lattice constant (+0.9%), with a cutoff of 450 eV. Its points began at PBEsol's, and it had no search of its own for other sites or paths.", "RPBE": "Converged in the same way at its own lattice constant (+2.3%), with a cutoff of 420 eV. PBEsol's points didn't give its barriers, so it had a search of its own, from those paths.", "search": "The learned potential PET-MAD-S v1.6.0 and then PET-OMAD-S v1.0.0, corrected to this case's 32 PBEsol points, proposed the structures. From 6 unlike places it found 2 sites and traced 2 paths between sites. Exchange with the surface's atoms isn't covered. Every energy here is DFT's, but which sites a saddle joins, and the stability of each point in other directions, rest on that corrected potential.", "left_out": "The energies have no zero-point or thermal part, and no spin–orbit coupling. The cell is neutral, and the surface has no defects but those named."}, "known_errors": ["Against 87 measured barriers on flat faces, mostly of metals, r²SCAN+rVV10's median error is 26% (0.08 eV), more often too high than too low, which misses our mark of 20%. Between cases that share an adatom or a substrate and differ by over 0.1 eV, it has the right order in 169 of 186 pairs, with a mean error of 47% of the mean difference. The measurements have errors too, and those of different laboratories sometimes differ severalfold. On the 67 that all three have, the median errors are 25% in r²SCAN+rVV10, 26% in PBEsol and 19% in RPBE.", "Against 26 measured adsorption energies of metal atoms, nearly all on metals, r²SCAN+rVV10's median error is 26% (0.53 eV; always guessing the measured median gives 15%), and it binds too strongly in 21. That misses our mark of 10%.", "A harder search from other starts, begun on another potential, was made for 24 random cases of this sort. It changed none of 31 barriers by over 0.03 eV, and 2 more had a value in only one of the searches. Rearranged structures are only met by chance, and it met one over 0.1 eV below the usual search's lowest in 1 of those cases. In one its lowest site was 1.6 eV (20%) higher.", "In 15 random cases on flat metals, two more layers with a finer k-mesh and more vacuum changed barriers by a mean of 0.01 eV (2% of their mean size) and at most 0.03 eV, and adsorption energies by a mean of 0.04 eV (1% or less of their mean size) and at most 0.14 eV. In 1 case the larger cell gave no barrier. In one more the two cells' lowest sites were unlike structures, 2.8 eV apart.", "In 11 random cases on flat metals, a wider cell changed barriers by a mean of 0.01 eV (3% of their mean size) and at most 0.07 eV, and adsorption energies by a mean of 0.04 eV (1% of their mean size) and at most 0.11 eV. In one more the two cells' lowest sites were unlike structures, 1.1 eV apart."], "meanings": "An adsorption energy is from the clean slab and the free atom, and is negative where the atom binds. A barrier for hopping is the highest saddle on the lowest route that was found from the adatom's lowest site to a copy of it, less that site's energy. A structure counts as rearranged, and not as a site, if an atom of the slab has left its place, or if the adatom lies over 2 Å below where it would touch the slab from above (by covalent radii).", "doubts": ["Some of these results are doubtful; see the notes after them."], "energies_eV": {"barrier for hopping, in the easiest direction": {"PBEsol": 0.181, "r²SCAN+rVV10": 0.206, "RPBE": 0.234}, "adsorption energy": {"PBEsol": -5.977, "r²SCAN+rVV10": -5.472, "RPBE": -5.205}, "adsorption energy in the rearranged structure": {"PBEsol": -7.089}}, "agreement_between_methods": ["The barrier for hopping spans 0.053 eV among these 3 methods, or 26% of their mean size.", "The adsorption energy spans 0.772 eV among these 3 methods, or 14% of their mean size.", "They agree on the sign of each energy that more than one of them gives."], "rates_per_second": {"about": "At 25, 100, 250 and 400 °C, for crossing one copy of that saddle from the site that its barrier counts from, by transition-state theory with no tunnelling or recrossing. The prefactors haven't been checked against measurements, and an error of 0.1 eV in a barrier changes a rate 49-fold at 25 °C and 5.6-fold at 400 °C.", "hopping, in the easiest direction": {"prefactor": "6.2e12, 7.8e12, 1.1e13, 1.4e13 (assumed to be kT/h, so these rates may be tenfold off or more)", "PBEsol": "5.4e9, 2.8e10, 2.0e11, 6.2e11", "r²SCAN+rVV10": "2.0e9, 1.3e10, 1.1e11, 4.0e11", "RPBE": "6.9e8, 5.4e9, 6.1e10, 2.5e11", "fastest_over_slowest": "7.9, 5.2, 3.2, 2.5"}}, "routes_in_PBEsol": {"barrier for hopping, in the easiest direction": "Routes of this height span the whole plane. On the corrected potential one of them has 3 moves, of 0.6, 0.6 and 1.8 Å, and advances by (1.5, 2.5) Å."}, "sites_and_saddles_in_PBEsol": {"lowest site": {"place": "0.2 Å from a bridge", "nearest_neighbours_A": "2 Ti at 2.10, 1 Ti at 2.28, 1 Ti at 2.39", "height_over_the_clean_slab's_outermost_atom_A": 0.95, "most_displaced_atom_of_the_slab": "Ti, by 0.50 Å", "adatom's_Hirshfeld_moment_muB_along_the_top_layer's": 0.0, "change_in_the_work_function_eV": 0.06, "atoms_around_the_adatom_A": "B 0.00 0.00 0.00; Ti 1.74 -0.17 -1.16; Ti -1.74 -0.17 -1.16; Ti 0.00 2.14 -0.78; Ti 0.00 -2.25 -0.82; Ti 0.00 0.55 -3.09; Ti 3.03 2.35 -0.89; Ti -3.03 2.35 -0.89; Ti 1.49 -1.99 -3.14; Ti -1.49 -1.99 -3.14; Ti 2.90 -2.79 -0.91; Ti -2.90 -2.78 -0.91"}, "saddle of the hop": {"energy_over_the_lowest_site_eV": 0.181, "place": "0.3 Å from an fcc hollow (above no atom of the second layer)", "nearest_neighbours_A": "1 Ti at 2.08, 2 Ti at 2.15", "height_over_the_clean_slab's_outermost_atom_A": 1.13, "most_displaced_atom_of_the_slab": "Ti, by 0.33 Å", "adatom's_Hirshfeld_moment_muB_along_the_top_layer's": -0.01, "change_in_the_work_function_eV": 0.11, "adatom's_rough_share_of_the_motion_along_the_path": 0.4, "atoms_around_the_adatom_A": "B 0.00 0.00 0.00; Ti 1.33 0.77 -1.40; Ti -1.73 0.62 -1.11; Ti -0.33 -1.81 -1.11; Ti -0.30 2.96 -0.99; Ti 2.42 -1.75 -0.99; Ti -0.37 1.51 -3.35; Ti 1.12 -1.08 -3.35; Ti -1.84 -1.06 -3.27; Ti -3.31 -1.91 -1.10"}, "other site 1": {"energy_over_the_lowest_site_eV": 0.011, "place": "an hcp hollow (above an atom of the second layer)", "nearest_neighbours_A": "3 Ti at 2.11", "height_over_the_clean_slab's_outermost_atom_A": 1.03, "most_displaced_atom_of_the_slab": "Ti, by 0.16 Å", "adatom's_Hirshfeld_moment_muB_along_the_top_layer's": 0.0, "change_in_the_work_function_eV": 0.17, "atoms_around_the_adatom_A": "B 0.00 0.00 0.00; Ti 1.59 -0.91 -1.04; Ti 0.00 1.83 -1.04; Ti -1.59 -0.92 -1.04; Ti 0.00 0.00 -3.08; Ti 0.00 -3.31 -1.01; Ti -2.87 1.66 -1.01; Ti 2.87 1.66 -1.01"}, "rearranged structure": {"energy_over_the_lowest_site_eV": -1.112, "place": "beneath the surface", "nearest_neighbours_A": "1 Ti at 2.16, 1 Ti at 2.17, 1 Ti at 2.21, 1 Ti at 2.24, 1 Ti at 2.28, 1 Ti at 2.47, 1 Ti at 2.52, 1 Ti at 2.59", "height_over_the_clean_slab's_outermost_atom_A": -0.79, "most_displaced_atom_of_the_slab": "Ti, by 0.94 Å, with its neighbours 1 B at 2.16, 1 Ti at 2.73, 1 Ti at 2.74, 1 Ti at 2.81, 1 Ti at 2.89, 1 Ti at 2.90, 1 Ti at 2.99 Å", "adatom's_Hirshfeld_moment_muB_along_the_top_layer's": 0.0, "change_in_the_work_function_eV": -0.14, "atoms_around_the_adatom_A": "B 0.00 0.00 0.00; Ti -0.48 -1.33 1.63; Ti 1.45 -0.08 -1.61; Ti 1.25 1.58 0.90; Ti -1.75 -0.20 -1.40; Ti -1.61 1.34 0.91; Ti 2.15 -1.04 0.67; Ti -0.24 2.16 -1.29; Ti -0.14 -2.36 -1.05; Ti -3.09 -1.16 0.79; Ti 2.69 2.39 -1.36; Ti 1.20 -3.56 0.86; Ti -0.20 -1.02 -3.74; Ti -3.06 2.29 -1.32; Ti 2.68 -2.70 -1.38; Ti -1.73 -3.59 0.74; Ti -0.24 4.00 0.72"}}, "in_the_other_searches": {"RPBE": {"lowest site": {"place": "an hcp hollow (above an atom of the second layer)", "nearest_neighbours_A": "3 Ti at 2.14", "size_of_the_adatom's_moment_muB": 0.02}, "saddle of the easiest hop": {"place": "0.3 Å from an fcc hollow (above no atom of the second layer)", "nearest_neighbours_A": "1 Ti at 2.11, 1 Ti at 2.16, 1 Ti at 2.17", "size_of_the_adatom's_moment_muB": 0.08}}}, "clean_surface": {"work_function_eV": {"PBEsol": 4.47, "r²SCAN+rVV10": 4.04, "RPBE": 4.0}, "top_layer's_d_band_centre_from_the_Fermi_level_eV": {"PBEsol": {"Ti": 1.05}}, "largest_Hirshfeld_moment_of_an_atom_muB": {"PBEsol": 0.77, "r²SCAN+rVV10": 1.68, "RPBE": 1.19}}, "free_atom": {"moment_muB": {"PBEsol": 1.0, "r²SCAN+rVV10": 1.0, "RPBE": 1.0}}, "notes_on_the_results": {"doubts": ["The search met a structure in which the atom has gone beneath the surface, or displaced or reacted with its atoms, and which is 1.11 eV lower in PBEsol and 0.88 eV lower in RPBE. So any barriers are those of a metastable adatom, and the barrier to that structure, which wasn't calculated, may be lower.", "For the lowest site, saddle of the hop, other site 1, rearranged structure and clean slab, the program warned in PBEsol that it couldn't confirm the electronic state as the lowest.", "For the saddle of the hop, the program warned in r²SCAN+rVV10 of reoriented spins."]}, "run_times": ["r²SCAN+rVV10 relaxation of a bulk metal in the DFT code (2 atoms): 12 s on 8 vCPUs (AMD EPYC).", "r²SCAN+rVV10 relaxation of a clean slab (64 atoms): 1,138 s on 16 vCPUs (AMD EPYC).", "PBEsol relaxation of a bulk metal in the DFT code (2 atoms): 9 s on 8 vCPUs (AMD EPYC).", "PBEsol relaxation of a clean slab, 2 runs (64 atoms): 132 to 874 s each on 16 vCPUs (AMD EPYC).", "search for sites and paths on the learned potential PET-MAD-S v1.6.0 (65 atoms): 352 s on 8 vCPUs (AMD EPYC).", "PBEsol single points that steer the search in the DFT code, 4 runs (65 atoms): 165 to 278 s each on 16 vCPUs (AMD EPYC, Intel Xeon).", "search for sites and paths on the learned potential PET-OMAD-S v1.0.0, corrected to the DFT points so far, 8 runs (65 atoms): 68 to 559 s each on 8 vCPUs (AMD EPYC, Intel Xeon).", "PBEsol points that settle a minimum, and its search for lower states, in the DFT code, 4 runs (65 atoms): 1,134 to 1,658 s each on 16 vCPUs (AMD EPYC, Intel Xeon).", "PBEsol points that settle a saddle, and its search for lower states, in the DFT code, 2 runs (65 atoms): 1,171 to 1,453 s each on 16 vCPUs (AMD EPYC).", "PBEsol single point of a clean slab, with the search for lower states, in the DFT code (64 atoms): 888 s on 16 vCPUs (AMD EPYC).", "PBEsol states of a free atom in the DFT code (1 atoms): 43 s on 8 vCPUs (AMD EPYC).", "r²SCAN+rVV10 single point of a clean slab, with the search for lower states, in the DFT code (64 atoms): 332 s on 16 vCPUs (AMD EPYC).", "r²SCAN+rVV10 states of a free atom in the DFT code (1 atoms): 117 s on 8 vCPUs (AMD EPYC).", "r²SCAN+rVV10 points that settle a saddle, and its search for lower states, in the DFT code, 2 runs (65 atoms): 929 to 1,037 s each on 16 vCPUs (AMD EPYC, Intel Xeon).", "r²SCAN+rVV10 points that settle a minimum, and its search for lower states, in the DFT code, 2 runs (65 atoms): 706 to 901 s each on 16 vCPUs (AMD EPYC, Intel Xeon).", "RPBE relaxation of a bulk metal in the DFT code (2 atoms): 9 s on 8 vCPUs (AMD EPYC).", "RPBE relaxation of a clean slab, 2 runs (64 atoms): 93 to 278 s each on 16 vCPUs (AMD EPYC).", "RPBE single point of a clean slab, with the search for lower states, in the DFT code (64 atoms): 273 s on 16 vCPUs (AMD EPYC).", "RPBE states of a free atom in the DFT code (1 atoms): 189 s on 8 vCPUs (Intel Xeon).", "RPBE points that settle a saddle, and its search for lower states, in the DFT code, 2 runs (65 atoms): 469 to 606 s each on 16 vCPUs (AMD EPYC, Intel Xeon).", "RPBE points that settle a minimum, and its search for lower states, in the DFT code, 4 runs (65 atoms): 384 to 714 s each on 16 vCPUs (AMD EPYC, Intel Xeon).", "RPBE single points that steer the search in the DFT code (65 atoms): 141 s on 16 vCPUs (AMD EPYC 9755)."]}